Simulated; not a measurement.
{"formula": "K2VSe3", "space_group": "P-1", "property": "relaxed structure and formation energy", "method": {"name": "r²SCAN+rVV10", "program": "dft"}, "notes": ["A learned potential took the relaxation's first steps, and DFT finished it. No distortion of lower symmetry was looked for, except any that an order of spins or orbitals brings, so the crystal may be unstable against one.", "The hull is built from a list of measured and predicted phases of these elements, in the same method. Most of those were relaxed by a learned potential and then loosely by DFT, which in a few left the potential's cell as it was.", "In our tests the cohesive energies of 22 transition metals missed by 0.4 eV per atom on average, and a compound carries its elements' errors in proportion.", "A label such as K1 counts that element's sites, in the structure's order.", "The formation energy is relative to bcc K, bcc V and trigonal Se.", "Our list of phases has no other structure of this formula, so none was compared.", "Its gap is called direct or indirect in the zone of the magnetic cell, which is twice as large as the crystal's primitive cell and folds its bands.", "Without a U, the gap in r²SCAN+rVV10 of a compound with moments on an open d shell can be several times too narrow.", "r²SCAN+rVV10 can choose the wrong magnetic order, or give one to a crystal that really has none."], "values": {"formation_energy_eV_per_atom": -1.222, "energy_above_hull_meV_per_atom": 11, "cohesive_energy_eV_per_atom": 3.7, "band_gap_eV": 0.86, "gap_is_direct": false, "least_direct_gap_eV": 0.93, "density_g_per_cm3": 3.37, "volume_Å3_per_atom": 30.09, "magnetic_order": "antiferromagnetic", "kind_of_order_is_decided_in_this_method": true, "net_moment_μB_per_formula_unit": 0.0, "dimensions_of_bonding": 3, "is_polar": false, "nearest_neighbours_Å": {"V–Se": 2.27, "K–Se": 3.28}, "neighbours": {"K1": "7 Se at 3.30 to 3.51 Å", "K2": "7 Se at 3.28 to 3.80 Å [1 more Se at 4.48 Å]", "V": "4 Se at 2.27 to 2.37 Å and 1 V at 2.95 Å [VSe₄ tetrahedron, angles 103 to 113°]", "Se1": "1 V at 2.28 Å and 5 K at 3.33 to 3.59 Å", "Se2": "2 V at 2.36 and 2.37 Å (77° apart) and 4 K at 3.31 to 3.80 Å", "Se3": "1 V at 2.27 Å and 5 K at 3.28 to 3.51 Å"}, "shortest_distances_of_other_pairs_Å": {"K–V": 3.87}, "lowest_mixture_of_other_formulas": [{"formula": "K3VSe4", "space_group": "Pnma", "share_of_atoms": 0.889, "formation_energy_eV_per_atom": -1.254, "structure_is_from": "Alexandria"}, {"formula": "VSe", "space_group": "P6_3/mmc", "share_of_atoms": 0.111, "formation_energy_eV_per_atom": -1.064, "structure_is_from": "the Materials Project"}], "energy_above_that_mixture_meV_per_atom": 11}, "structure": {"cell": {"a": 6.907, "b": 7.275, "c": 8.442, "alpha": 73.62, "beta": 69.58, "gamma": 67.15}, "sites": [["K", "2i", 0.0879, 0.1886, 0.1395], ["K", "2i", 0.3556, 0.5471, 0.3106], ["V", "2i", 0.373, 0.0521, 0.6718], ["Se", "2i", 0.151, 0.3691, 0.722], ["Se", "2i", 0.2743, 0.9336, 0.4866], ["Se", "2i", 0.3889, 0.8196, 0.9153]], "relaxed_in": "r²SCAN+rVV10", "before_relaxation": {"source": "a calculated one from the Open Quantum Materials Database", "space_group": "P-1", "cell": {"a": 7.075, "b": 7.444, "c": 8.605, "alpha": 74.28, "beta": 68.49, "gamma": 67.08}, "sites": [["K", "2i", 0.095, 0.1907, 0.1353], ["K", "2i", 0.3441, 0.5588, 0.3083], ["V", "2i", 0.3776, 0.0506, 0.6654], ["Se", "2i", 0.1662, 0.365, 0.7193], ["Se", "2i", 0.2684, 0.9479, 0.4845], ["Se", "2i", 0.3798, 0.8228, 0.905]]}}, "notes_on_the_results": {"notes": ["Through its 4 Se, V shares an edge with 1 V. That count leaves out K.", "The relaxed crystal is itself among the listed phases, one from OQMD."], "on_the_method": {"known_error": "On compounds with a large volume per atom in our tests, it missed measured formation enthalpies by 0.06 eV per atom and volumes by 1.7% on average. Its competing phases and elements may have used any of our builds. Put on one zero, their energies agreed within 0.13 meV per atom in nine of ten, but about one magnetic run in fifty ended in another state."}}, "run_times": {"relaxation_and_ground_state": ["The learned potential PET-OMat, first guess at the structure, which DFT may not use (12 atoms): 11 s on 4 vCPUs (AMD EPYC).", "r²SCAN+rVV10 single point, 24 runs: from 5 s (12 atoms, 48 k-points, light settings) to 36 s (24 atoms, 60 k-points, spin-polarised) on 16 vCPUs, summing to 6.3 min.", "r²SCAN+rVV10 relaxation, 3 runs: from 12 s (12 atoms, 60 k-points, 7 steps) to 41 s (24 atoms, 32 k-points, spin-polarised, 7 steps) on 16 vCPUs, summing to 78 s.", "r²SCAN+rVV10 single point with band energies, 3 runs (24 atoms, 60 k-points, spin-polarised): from 35 s (bands at 15 k-points) to 4.6 min (bands at 134 k-points) on 16 vCPUs, summing to 6.0 min.", "Together these used 3.7 vCPU-hours."]}}